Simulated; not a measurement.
{"formula": "LiScNiGe", "space_group": "F-43m", "property": "orbital make-up of the electronic states", "method": {"name": "r²SCAN, with Löwdin's projections of the states", "program": "our DFT code", "known_error": "In our tests on 61 crystals, our DFT code and VASP agreed within 0.05 eV on a centre and 1 point on a share nine times in ten, but another choice of orbitals often changes a share by 10 to 60% of itself, and typically moves a centre by 0.1 eV, or by 0.3 for an early metal's d and 0.7 for a metal's p."}, "notes": ["Our DFT code projects the states on free atoms' orbitals, made orthogonal by Löwdin's method, and our own script averages over energy, so counts and shares are approximate.", "A shell's centre is the mean energy of the middle 80% of its filled states, over all its element's atoms, and its marks are the means around their 10% and 90% points. Its count includes its share of the bonds, so a formally empty shell has one too.", "Energies are from the valence-band top, and states are counted down to −12 eV, or −17 for Sc 3d, Ge 4s and Ge 4p. A shell may have gaps between its marks, so its centre is a mean and needn't be a level. Weight in a distant band can pull a mark far out, and the centre too.", "The shares of the highest filled and the lowest empty state are means over any states that are degenerate with them. Those within 0.3 eV can differ, since a flatter band nearby can outweigh that state.", "The rest of the states lies in shells that aren't named, such as most elements' outer s, or in no orbital, as between the atoms. Most metals' empty p shells aren't projected on, so their neighbours' counts and shares take in part of that weight.", "The d shell of Sc is wide enough to take in part of the neighbours' states, so its weight in the filled states can be too high.", "The remaining notes are on the crystal's structure and ground state.", "In an intermetallic compound, boride, carbide or silicide of a transition metal, the gap in r²SCAN can be too wide as well as too narrow."], "values": {"filled_shells": {"Sc 3d": {"electrons_per_atom": 2.1, "centre_eV": -2.01, "lower_mark_eV": -5.6, "upper_mark_eV": -0.4}, "Ni 3d": {"electrons_per_atom": 8.9, "centre_eV": -1.98, "lower_mark_eV": -3.2, "upper_mark_eV": -1.1}, "Ge 4s": {"electrons_per_atom": 1.4, "centre_eV": -9.18, "lower_mark_eV": -9.9, "upper_mark_eV": -6.5}, "Ge 4p": {"electrons_per_atom": 3.6, "centre_eV": -3.07, "lower_mark_eV": -4.9, "upper_mark_eV": -0.9}}, "shares_within_0.3_eV_of_the_valence_band_top_percent": {"Sc 3d": 63, "Ge 4p": 15, "Ni 3d": 11, "the rest": 11}, "shares_within_0.3_eV_of_the_conduction_band_bottom_percent": {"Sc 3d": 45, "Ni 3d": 33, "Ge 4p": 11, "Ge 4s": 1, "the rest": 10}, "shares_of_the_highest_filled_state_percent": {"Sc 3d": 75, "Ge 4p": 11, "Ni 3d": 3, "the rest": 11}, "shares_of_the_lowest_empty_state_percent": {"Sc 3d": 39, "Ni 3d": 39, "Ge 4p": 10, "Ge 4s": 2, "the rest": 10}}, "structure": {"cell": {"a": 6.014}, "sites": [["Li", "4a", 0, 0, 0], ["Sc", "4c", 0.25, 0.25, 0.25], ["Ni", "4b", 0.5, 0.5, 0.5], ["Ge", "4d", 0.75, 0.75, 0.75]], "relaxed_in": "r²SCAN", "starting_structure": "a calculated one from the Open Quantum Materials Database"}, "ground_state": {"method": "r²SCAN", "program": "our DFT code", "energy_above_hull_meV_per_atom": 5, "magnetic_order": "none"}, "run_times": {"this_property": ["Our DFT code, r²SCAN single point with density of states (4 atoms, 9×9×9 k-mesh, 16×16×16 k-mesh for the density of states): 20 s on 4 vCPUs (Intel Xeon)."]}}